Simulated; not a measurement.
{"formula": "C14H17N5O", "space_group": "P-1", "property": "Bader charges", "method": {"name": "r²SCAN+rVV10, with Bader's analysis of the density", "program": "our DFT code", "known_error": "In our tests on over 100 crystals, our DFT code's and VASP's mean charges of an element differed by 0.01 e in the median, and by about 0.3 e at most, in perchlorates, where our DFT code's match a calculation with all the electrons."}, "notes": ["Sites are numbered by element in the order of the structure's list, and are given only where an element's atoms differ by 0.05 e or more.", "A Bader charge is not an oxidation state: in a salt it's usually smaller, and in an alloy it also counts how the atoms share the space.", "Our own script averages the atoms' charges, and gives any maximum of the density on a bond between two like atoms of a non-metal or metalloid to those atoms.", "The remaining notes are on the crystal's structure and ground state.", "In a crystal of molecules, the gap in r²SCAN+rVV10 was typically 35 to 45% narrower than by G₀W₀ in our tests."], "values": {"mean_charges_e": {"C": 0.18, "H": 0.03, "O": -0.35, "N": -0.54}, "charges_of_unlike_sites_e": {"C1": 0.36, "C2": 0.36, "C3": 0.55, "C4": 0.03, "C5": 0.05, "C6": 0.03, "C7": 0.03, "C8": 0.47, "C9": -0.01, "C10": 0.04, "C11": 0.54, "C12": -0.01, "C13": 0.04, "C14": 0.03, "H1": -0.01, "H2": -0.02, "H3": 0.16, "H4": 0.11, "H5": 0.03, "H6": 0.01, "H7": 0.04, "H8": 0.0, "H9": 0.0, "H10": 0.0, "H11": 0.13, "H12": -0.02, "H13": -0.01, "H14": 0.15, "H15": 0.01, "H16": -0.01, "H17": -0.01, "N1": -0.93, "N2": -0.5, "N3": -0.11, "N4": -0.62, "N5": -0.55}, "mean_basin_volumes_Å3": {"C": 9.0, "H": 6.7, "O": 12.5, "N": 13.5}}, "structure": {"cell": {"a": 5.201, "b": 7.623, "c": 16.221, "alpha": 89.79, "beta": 88.16, "gamma": 87.8}, "sites": [["C", "2i", 0.0191, 0.2471, 0.3522], ["C", "2i", 0.02, 0.7361, 0.4936], ["C", "2i", 0.1015, 0.213, 0.6694], ["C", "2i", 0.116, 0.6772, 0.3477], ["C", "2i", 0.1272, 0.7, 0.7982], ["C", "2i", 0.1433, 0.2656, 0.1652], ["C", "2i", 0.1408, 0.2619, 0.0713], ["C", "2i", 0.1462, 0.6925, 0.7068], ["C", "2i", 0.1728, 0.6536, 0.4284], ["C", "2i", 0.1946, 0.1594, 0.5202], ["C", "2i", 0.2549, 0.1338, 0.6037], ["C", "2i", 0.3356, 0.7572, 0.106], ["C", "2i", 0.3982, 0.2471, 0.9358], ["C", "2i", 0.4069, 0.2496, 0.0295], ["H", "2i", 0.0274, 0.1519, 0.0515], ["H", "2i", 0.0377, 0.3807, 0.0493], ["H", "2i", 0.2072, 0.1829, 0.3483], ["H", "2i", 0.2337, 0.6138, 0.2994], ["H", "2i", 0.2076, 0.5752, 0.8217], ["H", "2i", 0.2243, 0.1405, 0.1882], ["H", "2i", 0.2539, 0.8011, 0.8195], ["H", "2i", 0.2698, 0.3676, 0.1856], ["H", "2i", 0.2216, 0.8737, 0.0878], ["H", "2i", 0.2283, 0.6428, 0.089], ["H", "2i", 0.309, 0.0978, 0.4707], ["H", "2i", 0.2861, 0.3628, 0.915], ["H", "2i", 0.2912, 0.1344, 0.916], ["H", "2i", 0.3372, 0.5708, 0.4447], ["H", "2i", 0.3466, 0.7592, 0.173], ["H", "2i", 0.5121, 0.1313, 0.0509], ["H", "2i", 0.5181, 0.3611, 0.0488], ["O", "2i", 0.4088, 0.059, 0.7193], ["N", "2i", 0.1008, 0.7078, 0.5747], ["N", "2i", 0.1997, 0.1652, 0.7403], ["N", "2i", 0.33, 0.6233, 0.5881], ["N", "2i", 0.3564, 0.6144, 0.6672], ["N", "2i", 0.4439, 0.0386, 0.6358]], "relaxed_in": "r²SCAN+rVV10", "starting_structure": "a measured one from the Crystallography Open Database"}, "ground_state": {"method": "r²SCAN+rVV10", "program": "our DFT code", "energy_above_hull_meV_per_atom": 278, "magnetic_order": "none"}, "notes_on_the_results": {"notes": ["The remaining notes are on the crystal's structure and ground state.", "Its volume ends 6% smaller than in the measured structure from which it began. The calculation leaves out thermal and zero-point expansion."]}, "run_times": {"this_property": ["Our DFT code, r²SCAN+rVV10 single point with Bader charges (74 atoms, 70 k-points): 45 s on 16 vCPUs (AMD EPYC)."]}}